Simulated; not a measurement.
{"molecule": "AlMe(OH2)", "what": "The cross section and rate for the ionisation of aqua(methyl)aluminium by electrons, with its polarisability, in the gas", "formula": "CH5AlO", "ligands": {"Me": "methyl", "OH2": "aqua"}, "about": "Each species is calculated as one molecule in vacuum, in its lowest form found. Molecules are chosen to fill series, and some have never been made.", "series": ["The ions of MMe(OH2), in the gas", "The ions of Al(OH2)X, in the gas", "The ions of AlMeL (L neutral), in the gas", "The ions of AlMeₙ(OH2), in the gas"], "method": {"structure": "The lowest form found of the neutral, a singlet, from starts that the learned potential OrbMol-v2 proposed. It was relaxed in ωB97X-D3(BJ), in PySCF.", "cross_section": "The binary-encounter-Bethe (BEB) model of Kim and Rudd (Phys. Rev. A 50, 3954), a formula with no fitted constant, on the binding and kinetic energies of Hartree–Fock orbitals from PySCF 2.15.1. Those are in def2-TZVP. The level with the largest share (96%) of the orbital that ωB97X-D3(BJ)'s ion lacks is moved to ωB97M-V's vertical ionisation energy, as is any that lies above that, and the others keep Hartree–Fock's energies, which are often too deep. The rates depend strongly on those levels, so they're rougher than the peak. It's the total over all the ions that a collision gives, but leaves out excitation followed by autoionisation. Orbitals of like energies are listed together. Atoms beyond Ne have that basis uncontracted, and SBKJC core potentials, after Huo and Kim (Chem. Phys. Lett. 319, 576). Ionisation from those cores is left out.", "on_G₀W₀'s_levels": "The same sum, on ωB97X-D3(BJ)'s orbitals in that basis, with their binding energies from PySCF's G₀W₀ (density-fitted, by analytic continuation), and with no level moved. Each estimates a band of the photoelectron spectrum, without spin–orbit coupling, though beyond about 20 eV a real band often breaks up into satellites. Levels that DFT puts deeper than 40 eV only keep DFT's energies, and are marked so. A level's make-up is Löwdin's, in the free atoms' orbitals.", "dipole_and_polarisability": "ωB97M-V without its VV10 term, in PySCF, with all electrons in x2c-TZVPPall and diffuse functions. The polarisability is the electronic part alone, from the dipole in small static fields."}, "checks_against_measurements": ["On 13 measured peak cross sections of main-group molecules (etchants, CO2 and halides of Si, Ga, Ge and Sn), BEB on Hartree–Fock's levels is off by a mean of 1.54 Å² (20.6%), and it misses the limits that were set beforehand (20% in values, 50% in their differences, and 85% of those with the right sign). Its mean signed error is -9.8%, and its largest is 3.71 Å². Its differences between related molecules are 38% off, and 10 of the 11 that are clearly not zero have the right sign. On those 13, BEB on G₀W₀'s levels is off by 22.7%, and misses the limits too. On 7 more (alcohols, oxides of nitrogen and C2H2), which are too few to judge, the two are off by 12.5% and 20.6%, or 16.1% and 19.5% with a rough value for SiMe4.", "The rates, and the cross sections away from the peak, aren't checked.", "On 240 measured photoelectron bands up to 20 eV, of 50 small closed-shell molecules with no metal (matched in order), G₀W₀ is off by a mean of 0.24 eV (1.6%) and at most 1.0 eV, which passes the limit of 3% that was set beforehand. On 58 measured first bands of closed shells, many with heavy atoms, G₀W₀ is off by a mean of 0.15 eV (1.3%) and at most 0.5 eV, which passes the limit of 3% that was set beforehand. Radicals' aren't checked.", "On 16 measured polarisabilities (of hydrides, halides, three metallocenes and OsO4), ωB97M-V is off by a mean of 0.31 Å³ (3.6%), which passes the limit of 6% that was set beforehand, as do its trends. It had no case like this one, so this counts as unchecked."], "vertical_ionisation_energy_eV": {"ωB97M-V": 6.86, "PBE0-D3(BJ)": 6.74, "r²SCAN-D4": 6.64, "B2GP-PLYP-D3(BJ)": 6.76, "CCSD(T)": 6.93}, "Hartree–Fock_orbitals_[binding_eV,kinetic_eV,electrons]": [[6.6, 12.4, 2, "moved to the ionisation energy"], [11.7, 23.4, 2], [14.0, 25.2, 4], [16.1, 59.7, 2], [18.6, 53.4, 2], [21.6, 49.2, 2], [24.4, 31.7, 2], [38.8, 71.7, 2], [303.8, 435.9, 2], [561.5, 794.4, 2]], "BEB_cross_section_Å²": {"8 eV": 0.64, "10 eV": 1.69, "12 eV": 2.54, "15 eV": 3.83, "20 eV": 5.83, "30 eV": 8.25, "50 eV": 9.72, "70 eV": 9.69, "100 eV": 9.03, "200 eV": 6.8, "500 eV": 3.87, "1000 eV": 2.32}, "its_peak": {"eV": 58, "Å²": 9.79}, "BEB_rate_coefficient_for_Maxwellian_electrons_m³_per_s": {"kT = 2 eV": {"value": 1.7e-15, "with_the_methods'_highest_and_lowest_ionisation_energies": [1.6e-15, 2e-15]}, "kT = 3 eV": {"value": 7.4e-15, "with_the_methods'_highest_and_lowest_ionisation_energies": [7.1e-15, 8.3e-15]}, "kT = 5 eV": {"value": 2.8e-14, "with_the_methods'_highest_and_lowest_ionisation_energies": [2.8e-14, 3.1e-14]}, "kT = 10 eV": {"value": 9.8e-14, "with_the_methods'_highest_and_lowest_ionisation_energies": [9.6e-14, 1e-13]}}, "on_G₀W₀'s_levels": {"G₀W₀_levels_[binding_eV,kinetic_eV,electrons,make-up]": [[6.9, 14.5, 2, "46% Al 3s, 31% Al 3p"], [11.1, 24.6, 2, "58% C 2p, 26% Al 3s"], [13.3, 26.7, 4, "56% C 2p, 37% H 1s"], [14.4, 57.3, 2, "89% O 2p"], [17.0, 53.0, 2, "77% O 2p"], [20.5, 50.1, 2, "69% O 2p, 28% H 1s"], [21.4, 32.4, 2, "50% C 2s, 39% H 1s"], [34.0, 72.2, 2, "70% O 2s, 24% H 1s"], [277.9, 435.5, 2, "99% C 1s", "DFT's"], [524.9, 793.8, 2, "100% O 1s", "DFT's"]], "BEB_cross_section_Å²": {"8 eV": 0.551, "10 eV": 1.52, "12 eV": 2.4, "15 eV": 3.83, "20 eV": 6.02, "30 eV": 8.7, "50 eV": 10.3, "70 eV": 10.3, "100 eV": 9.63, "200 eV": 7.26, "500 eV": 4.13, "1000 eV": 2.47}, "its_peak": {"eV": 59, "Å²": 10.4}, "BEB_rate_coefficient_for_Maxwellian_electrons_m³_per_s": {"kT = 2 eV": 1.6e-15, "kT = 3 eV": 7.1e-15, "kT = 5 eV": 2.8e-14, "kT = 10 eV": 1e-13}, "agreement": "Its first level, at 6.92 eV, is 1% above ωB97M-V's vertical ionisation energy. Its peak is 6% above that on Hartree–Fock's levels, and its rate at kT = 3 eV is 5% below theirs."}, "in_ωB97M-V": {"dipole_moment_D": 4.05, "mean_polarisability_Å³": 11.7}, "atoms_in_ωB97X-D3(BJ)_Å": "Al 0.000 0.000 0.000; C -0.495 -1.070 -1.630; H -1.584 -1.078 -1.789; H -0.172 -2.118 -1.547; H -0.049 -0.671 -2.548; O -1.151 -1.533 1.097; H -1.491 -1.339 1.976; H -1.785 -2.090 0.629", "run_times": ["ωB97X-D3(BJ) relaxations of a neutral species, with its vibrations, and its single points in four functionals and with spin–orbit coupling, and its ions at that structure, its Hartree–Fock orbitals and its dipole in small fields, in PySCF (8 atoms): 335 s on 4 vCPUs (Intel Xeon).", "ωB97X-D3(BJ) single points of a neutral and its cation, with the neutral's Hartree–Fock orbitals and G0W0 levels, in PySCF (8 atoms): 26 s on 4 vCPUs (Intel Xeon)."]}